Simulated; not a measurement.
{"material": "amorphous SiO₂/largely crystalline HfO₂ with an oxide layer of 75% Cs and 25% Mg", "family": "dipole layers between amorphous silica and largely crystalline hafnia", "design": {"dopant": "Cs", "codopant": "Mg", "share": 25}, "added_cations_1e14_per_cm2": {"Cs": 5.44, "Mg": 1.81}, "method": "Learned potentials made this structure. NEP89 quenched the two films, and PET-MAD relaxed them, and then, with every mass set to 25 u, melted the middle of the stack at 5000 K, held it at 3200 K for 4.5 ps, cooled it to 1400 K in 9 ps and then to 100 K, and relaxed it. r²SCAN at 500 eV (PAW, Γ point, dipole correction) then relaxed it for up to 12 steps, towards 0.12 eV/Å. Atoms tagged 0 stayed where the potentials put them, and those tagged 2 moved as one body. The undoped stacks' and crystalline oxides' values were calculated beforehand in the DFT code, with the same PAW files. A threshold shift is the vacuum step of a blank, which is the same stack with a layer of HfO₂, less this stack's.", "check_against_measurements": "This method missed its check: for six elements, differences between mean shifts were 0.32 V off, where 0.25 was allowed and predicting no change gives 0.44. That supports a large change's direction, and not its size. The other quantities are unchecked. No measured shift was compared for Cs.", "limits": "There is no silicon channel, gate metal or fixed charge, and the layer was put at the interface by hand. The potentials have no explicit long-range electrostatics. PET-MAD's energies favour large dipoles more than r²SCAN's do, so it probably exaggerates differences between layers. The slab's free faces can set its gap. The melt's height is fixed by an assumed volume for each oxide, which the added thickness mostly repeats.", "note": "This is one small glass. Its step scatters from glass to glass by 0.6 to 1.2 V, depending on the layer, so only the mean of many is a prediction. A state's shares are as the DFT code divides it among the atoms, and another division would give other shares.", "zero_of_the_shifts": "The blank only adds HfO₂ to HfO₂, which should shift nothing, yet its vacuum step lies 0.26 ± 0.05 V from that of the stack with no layer, for an unknown cause. So the zero of these shifts is unsure by about that much, and those from the blank were mostly more negative than the measured ones.", "threshold_shift_of_all_cells_V": {"mean": -1.752, "standard_error": 0.116, "cells": 122, "mean_from_the_stack_with_no_layer": -1.481}, "r2SCAN": {"vacuum_step_hafnia_less_silica_eV": 1.333, "slab_gap_eV": 2.864, "highest_filled_state_shares": {"O": 0.96, "Si": 0.0, "Hf": 0.04, "Cs": 0.0, "Mg": 0.0}, "lowest_empty_state_shares": {"O": 0.69, "Si": 0.28, "Hf": 0.0, "Cs": 0.01, "Mg": 0.02}, "threshold_shift_V": -2.917, "largest_force_left_eV_per_angstrom": 0.06, "dopants": {"Cs": {"effective_coordination_number": 7.43, "oxygen_bond_angstrom": 3.137, "share_of_its_oxygens_on_Si": 0.58, "share_of_its_oxygens_on_Hf": 0.55}, "Mg": {"effective_coordination_number": 3.48, "oxygen_bond_angstrom": 1.954, "share_of_its_oxygens_on_Si": 0.86, "share_of_its_oxygens_on_Hf": 0.43}}, "Si_O_Si_bridges": 44, "oxygens_on_one_Si": 9, "O_O_bonds": 0}, "structure_from_the_learned_potentials": {"cell_angstrom": [10.5, 10.5, 30.0], "elements": "O O Si O O O O Si O O O Si O O O Si O Si Si O O O O O O O Si O Si Si O O O Si O O Si O Si O Si O O O O Si O O Si O Si O O O O Si O O Si O O Si Si O O Si Si O Si Si O O O Hf O Hf O Hf Hf Hf Hf Hf O O O O O Hf O O O O O O O Hf O Hf O Hf O Hf O O Hf O Hf O Hf O O O Hf O O O O Hf O O O O O Hf O Hf Hf O O O Hf O Hf O O O O Hf O Hf O O O O O O Cs Mg Mg O O Cs Cs Cs Cs O Cs", "tags": "0111011001111001111101001101100101010000011001100000110001111011000011011112221212222212111212112221222111221211112221221212112112111111222221211111111111111", "positions_angstrom": [[8.967, 6.445, 8.37], [10.417, 0.523, 13.618], [2.384, 3.02, 11.817], [5.073, 6.817, 9.868], [9.405, 0.626, 8.256], [9.703, 6.224, 15.504], [9.468, 4.968, 10.613], [9.169, 3.607, 6.501], [5.308, 5.463, 5.542], [6.123, 3.944, 14.132], [8.564, 1.573, 12.394], [7.335, 0.785, 11.775], [5.538, 8.169, 11.971], [7.286, 8.563, 8.134], [1.901, 3.538, 7.783], [10.486, 9.814, 14.705], [7.847, 10.425, 10.474], [2.028, 4.354, 9.151], [9.268, 10.421, 9.715], [2.587, 9.78, 9.858], [4.008, 9.13, 7.623], [3.581, 4.794, 9.39], [6.119, 5.39, 7.975], [0.86, 5.498, 9.043], [4.378, 10.488, 11.724], [6.207, 1.76, 11.127], [3.455, 10.267, 8.618], [10.31, 3.244, 12.523], [5.184, 9.53, 12.76], [6.698, 5.622, 6.423], [3.082, 10.198, 5.461], [10.294, 0.717, 10.73], [2.336, 0.606, 7.794], [10.26, 1.562, 12.332], [7.866, 4.524, 6.076], [1.521, 1.619, 12.143], [9.377, 0.523, 6.629], [7.292, 7.122, 6.067], [1.704, 3.716, 6.18], [3.676, 7.601, 5.327], [1.979, 0.696, 6.2], [1.377, 9.855, 15.568], [6.634, 10.335, 12.923], [3.804, 6.419, 7.507], [4.608, 0.813, 9.141], [6.784, 5.157, 13.397], [8.341, 4.825, 13.03], [8.884, 2.026, 6.177], [8.414, 7.812, 9.044], [9.402, 3.874, 8.086], [4.685, 5.792, 8.698], [0.396, 0.261, 6.052], [1.565, 3.44, 10.397], [2.69, 4.016, 12.949], [2.661, 4.949, 5.618], [9.754, 5.168, 8.991], [0.123, 4.007, 5.819], [10.375, 8.344, 13.949], [9.713, 4.733, 12.23], [6.178, 5.677, 11.954], [7.612, 7.382, 10.41], [7.172, 8.71, 6.5], [0.237, 6.787, 14.389], [3.619, 2.315, 10.974], [8.358, 9.813, 6.131], [4.127, 9.036, 6.006], [3.829, 6.07, 5.924], [2.122, 2.226, 5.624], [6.171, 7.01, 11.06], [4.744, 1.216, 10.726], [5.762, 9.239, 5.834], [9.614, 8.839, 9.443], [7.118, 5.483, 17.28], [0.503, 3.113, 18.749], [7.274, 8.384, 16.982], [3.826, 9.465, 23.138], [0.325, 5.584, 24.618], [2.074, 1.628, 24.241], [0.094, 10.158, 17.593], [7.322, 4.221, 23.148], [6.461, 5.512, 19.175], [2.075, 6.881, 24.246], [9.065, 5.631, 22.666], [7.327, 8.029, 24.673], [9.062, 0.38, 22.655], [0.324, 8.026, 24.669], [3.532, 9.374, 20.877], [0.324, 4.218, 23.143], [7.505, 9.139, 20.893], [9.405, 10.036, 15.881], [2.479, 3.078, 18.053], [5.577, 8.35, 22.857], [9.188, 4.004, 18.944], [2.073, 5.63, 22.663], [2.574, 7.18, 19.314], [1.614, 6.871, 17.471], [7.322, 2.776, 24.67], [7.324, 9.467, 23.138], [9.071, 3.104, 22.854], [9.2, 5.296, 20.46], [9.074, 8.351, 22.854], [0.323, 9.466, 23.14], [7.319, 0.334, 24.612], [0.037, 6.898, 20.727], [6.906, 8.718, 18.929], [0.424, 9.625, 21.045], [9.07, 1.63, 24.24], [5.573, 3.104, 22.857], [1.818, 5.846, 20.581], [5.576, 5.633, 22.664], [2.041, 10.08, 18.646], [4.336, 9.276, 14.086], [7.848, 6.784, 16.077], [0.755, 1.814, 20.141], [3.826, 0.331, 24.611], [2.076, 3.101, 22.851], [0.325, 2.774, 24.664], [9.402, 8.561, 20.466], [5.572, 0.381, 22.653], [3.825, 8.025, 24.668], [7.319, 4.671, 20.856], [2.075, 8.351, 22.854], [5.418, 9.918, 18.58], [5.576, 6.88, 24.251], [8.995, 9.737, 18.829], [2.087, 0.417, 20.578], [5.572, 1.627, 24.241], [5.471, 3.865, 18.712], [3.445, 4.585, 20.804], [0.316, 0.333, 24.611], [3.735, 8.834, 18.969], [1.153, 5.238, 18.599], [3.798, 3.191, 19.461], [0.218, 8.085, 17.747], [8.189, 6.897, 19.501], [3.272, 8.014, 17.037], [7.321, 5.584, 24.628], [9.073, 6.881, 24.25], [3.821, 2.773, 24.67], [3.824, 4.217, 23.145], [2.071, 0.378, 22.658], [0.435, 4.338, 20.993], [3.824, 5.583, 24.62], [5.46, 7.274, 19.176], [3.74, 1.542, 20.4], [0.035, 1.684, 17.426], [7.422, 1.661, 20.323], [1.7, 0.897, 10.31], [2.898, 8.635, 15.25], [0.161, 5.883, 12.99], [1.68, 6.868, 15.181], [6.327, 0.326, 15.891], [4.305, 5.115, 15.767], [2.354, 7.31, 11.372], [8.691, 3.099, 15.549], [6.838, 6.477, 14.422], [2.391, 2.054, 15.226]]}, "structure_after_r2SCAN": {"cell_angstrom": [10.5, 10.5, 30.0], "elements": "O O Si O O O O Si O O O Si O O O Si O Si Si O O O O O O O Si O Si Si O O O Si O O Si O Si O Si O O O O Si O O Si O Si O O O O Si O O Si O O Si Si O O Si Si O Si Si O O O Hf O Hf O Hf Hf Hf Hf Hf O O O O O Hf O O O O O O O Hf O Hf O Hf O Hf O O Hf O Hf O Hf O O O Hf O O O O Hf O O O O O Hf O Hf Hf O O O Hf O Hf O O O O Hf O Hf O O O O O O Cs Mg Mg O O Cs Cs Cs Cs O Cs", "tags": "0111011001111001111101001101100101010000011001100000110001111011000011011112221212222212111212112221222111221211112221221212112112111111222221211111111111111", "positions_angstrom": [[8.967, 6.445, 8.37], [10.375, 0.476, 13.482], [2.376, 3.042, 11.806], [5.064, 6.876, 9.811], [9.405, 0.626, 8.256], [9.635, 6.237, 15.252], [9.399, 4.909, 10.551], [9.169, 3.607, 6.501], [5.308, 5.463, 5.542], [6.06, 3.776, 13.888], [8.565, 1.637, 12.296], [7.341, 0.823, 11.722], [5.567, 8.137, 11.963], [7.286, 8.563, 8.134], [1.901, 3.538, 7.783], [10.468, 9.734, 14.512], [7.852, 10.453, 10.427], [2.029, 4.359, 9.151], [9.286, 10.42, 9.707], [2.595, 9.743, 9.844], [4.008, 9.13, 7.623], [3.588, 4.789, 9.382], [6.119, 5.39, 7.975], [0.86, 5.498, 9.043], [4.416, 10.465, 11.67], [6.204, 1.795, 11.088], [3.455, 10.267, 8.618], [10.324, 3.249, 12.464], [5.235, 9.525, 12.714], [6.698, 5.622, 6.423], [3.082, 10.198, 5.461], [10.328, 0.717, 10.694], [2.336, 0.606, 7.794], [10.255, 1.578, 12.282], [7.866, 4.524, 6.076], [1.524, 1.646, 12.153], [9.377, 0.523, 6.629], [7.292, 7.122, 6.067], [1.704, 3.716, 6.18], [3.676, 7.601, 5.327], [1.979, 0.696, 6.2], [1.369, 9.764, 15.34], [6.673, 10.339, 12.85], [3.804, 6.419, 7.507], [4.608, 0.813, 9.141], [6.709, 5.038, 13.235], [8.297, 4.787, 12.934], [8.884, 2.026, 6.177], [8.414, 7.812, 9.044], [9.402, 3.874, 8.086], [4.685, 5.792, 8.698], [0.396, 0.261, 6.052], [1.563, 3.457, 10.391], [2.735, 4.065, 12.896], [2.661, 4.949, 5.618], [9.754, 5.168, 8.991], [0.123, 4.007, 5.819], [10.379, 8.317, 13.662], [9.67, 4.7, 12.154], [6.14, 5.586, 11.778], [7.617, 7.383, 10.401], [7.172, 8.71, 6.5], [0.203, 6.779, 14.175], [3.577, 2.275, 10.947], [8.358, 9.813, 6.131], [4.127, 9.036, 6.006], [3.829, 6.07, 5.924], [2.122, 2.226, 5.624], [6.167, 6.993, 11.016], [4.752, 1.226, 10.716], [5.762, 9.239, 5.834], [9.617, 8.837, 9.433], [7.061, 5.442, 17.031], [0.512, 3.004, 18.442], [7.189, 8.352, 16.681], [3.804, 9.37, 22.791], [0.302, 5.489, 24.271], [2.051, 1.534, 23.895], [0.071, 10.058, 17.378], [7.3, 4.126, 22.801], [6.38, 5.429, 18.929], [2.052, 6.786, 23.899], [9.042, 5.537, 22.32], [7.304, 7.934, 24.326], [9.04, 0.286, 22.308], [0.302, 7.932, 24.322], [3.518, 9.28, 20.564], [0.302, 4.123, 22.797], [7.454, 9.049, 20.586], [9.375, 9.882, 15.67], [2.481, 2.965, 17.721], [5.555, 8.256, 22.51], [9.201, 3.914, 18.562], [2.051, 5.536, 22.316], [2.514, 7.11, 19.038], [1.604, 6.787, 17.21], [7.299, 2.681, 24.324], [7.301, 9.372, 22.792], [9.048, 3.01, 22.508], [9.17, 5.177, 20.107], [9.051, 8.256, 22.507], [0.301, 9.371, 22.793], [7.296, 0.239, 24.266], [0.0, 6.774, 20.357], [6.861, 8.626, 18.658], [0.405, 9.508, 20.685], [9.048, 1.536, 23.894], [5.55, 3.01, 22.51], [1.797, 5.737, 20.268], [5.553, 5.538, 22.318], [2.038, 9.974, 18.32], [4.376, 9.306, 14.028], [7.764, 6.749, 15.836], [0.736, 1.69, 19.821], [3.803, 0.236, 24.264], [2.053, 3.007, 22.505], [0.302, 2.68, 24.317], [9.367, 8.442, 20.183], [5.549, 0.287, 22.306], [3.802, 7.931, 24.322], [7.297, 4.526, 20.516], [2.052, 8.257, 22.507], [5.393, 9.843, 18.287], [5.553, 6.785, 23.904], [8.943, 9.634, 18.546], [2.08, 0.314, 20.256], [5.55, 1.532, 23.894], [5.459, 3.761, 18.361], [3.445, 4.498, 20.446], [0.294, 0.239, 24.264], [3.735, 8.72, 18.681], [1.18, 5.121, 18.255], [3.795, 3.087, 19.132], [0.19, 7.984, 17.476], [8.111, 6.785, 19.209], [3.306, 7.858, 16.772], [7.299, 5.49, 24.282], [9.051, 6.787, 23.903], [3.799, 2.679, 24.324], [3.802, 4.123, 22.798], [2.049, 0.284, 22.312], [0.415, 4.227, 20.631], [3.802, 5.489, 24.273], [5.391, 7.197, 18.912], [3.731, 1.44, 20.062], [0.034, 1.577, 17.116], [7.288, 1.544, 20.047], [1.758, 0.856, 10.384], [2.9, 8.572, 15.066], [0.142, 5.864, 12.793], [1.66, 6.825, 14.914], [6.421, 0.436, 15.8], [4.22, 5.012, 15.553], [2.427, 7.288, 11.436], [8.691, 3.197, 15.533], [6.694, 6.364, 14.23], [2.609, 1.81, 15.109]]}, "run_times": ["melt and quench of 2 cells with the learned potential PET-MAD, 64 runs (157 atoms): 2,923 to 5,324 s each on 4 vCPUs (AMD EPYC, Intel Xeon).", "r²SCAN relaxation, 126 runs (157 atoms): 111 to 1,093 s each on 16 vCPUs (AMD EPYC, Intel Xeon).", "HSE06 single point, 4 runs (157 atoms): 379 to 848 s each on 16 vCPUs (AMD EPYC, Intel Xeon)."]}